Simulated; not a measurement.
{"formula": "BaCuScSe3", "space_group": "Cmcm", "property": "relaxed structure and formation energy", "method": {"name": "r²SCAN", "program": "dft", "known_error": "On compounds other than oxides and halides in our tests, it missed measured formation enthalpies by 0.06 eV per atom and volumes by 1.6% on average. Its competing phases and elements may have used any of our builds. Put on one zero, their energies agreed within 0.13 meV per atom in nine of ten, but about one magnetic run in fifty ended in another state."}, "notes": ["A learned potential took the relaxation's first steps, and DFT finished it. No distortion of lower symmetry was looked for, except any that an order of spins or orbitals brings, so the crystal may be unstable against one.", "The hull is built from a list of measured and predicted phases of these elements, in the same method. Most of those were relaxed by a learned potential and then loosely by DFT, which in a few left the potential's cell as it was.", "In our tests the cohesive energies of 22 transition metals missed by 0.4 eV per atom on average, and a compound carries its elements' errors in proportion.", "A label such as Se1 counts that element's sites, in the structure's order.", "The formation energy is relative to bcc Ba, fcc Cu, hcp Sc (ferromagnetic in r²SCAN, unlike the real metal; the moments lower that metal by about 40 meV per Sc atom) and trigonal Se.", "Our list of phases has no other structure of this formula, so none was compared.", "r²SCAN puts Cu's and Ag's filled d levels too high, so such a compound's gap is typically 0.6 to 1.1 eV too narrow, and can close."], "values": {"formation_energy_eV_per_atom": -1.735, "energy_above_hull_meV_per_atom": 0, "cohesive_energy_eV_per_atom": 4.66, "band_gap_eV": 0.87, "gap_is_direct": false, "least_direct_gap_eV": 1.09, "density_g_per_cm3": 5.53, "volume_Å3_per_atom": 24.15, "magnetic_order": "none", "dimensions_of_bonding": 3, "is_polar": false, "nearest_neighbours_Å": {"Cu–Se": 2.42, "Sc–Se": 2.72, "Ba–Se": 3.25}, "neighbours": {"Ba": "8 Se (2 at 3.25, 4 at 3.34 and 2 at 3.52 Å)", "Cu": "4 Se (2 at 2.42 and 2 at 2.45 Å) and 4 Sc at 3.30 Å [CuSe₄ tetrahedron]", "Sc": "6 Se (2 at 2.72 and 4 at 2.77 Å) and 4 Cu at 3.30 Å [ScSe₆ octahedron, angles 86 to 94°]", "Se1": "2 Cu at 2.45 Å (112° apart), 2 Sc at 2.72 Å and 2 Ba at 3.25 Å", "Se2": "1 Cu at 2.42 Å, 2 Sc at 2.77 Å and 3 Ba (2 at 3.34 and 1 at 3.52 Å)"}, "shortest_distances_of_other_pairs_Å": {"Ba–Cu": 3.67}, "lowest_mixture_of_other_formulas": [{"formula": "BaSc2Se4", "space_group": "Pnma", "share_of_atoms": 0.583, "formation_energy_eV_per_atom": -2.126, "structure_is_by_analogy": true}, {"formula": "Cu3Se2", "space_group": "P-42_1m", "share_of_atoms": 0.208, "formation_energy_eV_per_atom": -0.191, "structure_is_from": "the Materials Project"}, {"formula": "BaSe", "space_group": "Fm-3m", "share_of_atoms": 0.167, "formation_energy_eV_per_atom": -2.389, "structure_is_from": "the Materials Project"}, {"formula": "Cu", "share_of_atoms": 0.042}], "energy_above_that_mixture_meV_per_atom": -56}, "structure": {"cell": {"a": 4.061, "b": 13.928, "c": 10.247}, "sites": [["Ba", "4c", 0, 0.2525, 0.25], ["Cu", "4c", 0, 0.5329, 0.25], ["Sc", "4a", 0, 0, 0], ["Se", "4c", 0, 0.9345, 0.25], ["Se", "8f", 0, 0.3709, 0.5532]], "relaxed_in": "r²SCAN", "before_relaxation": {"source": "a calculated one, made by putting other elements into a structure from the Materials Project or the Crystallography Open Database and relaxing it with the learned potential PET-OMat", "space_group": "Cmcm", "cell": {"a": 4.088, "b": 13.994, "c": 10.28}, "sites": [["Ba", "4c", 0, 0.2507, 0.25], ["Cu", "4c", 0, 0.5323, 0.25], ["Sc", "4a", 0, 0, 0], ["Se", "4c", 0, 0.9341, 0.25], ["Se", "8f", 0, 0.3708, 0.5521]]}}, "notes_on_the_results": {"notes": ["Through its 8 Se, Ba shares faces with 2 Ba, edges with 4 Ba, 3 Cu and 6 Sc, and corners with 4 Cu and 4 Sc. Through its 4 Se, Cu shares edges with 3 Ba and 4 Sc, and corners with 4 Ba and 2 Cu (Cu–Se–Cu 112°). Through its 6 Se, Sc shares edges with 6 Ba, 4 Cu and 2 Sc, and corners with 4 Ba and 2 Sc (Sc–Se–Sc 141°).", "The relaxed crystal is itself among the listed phases, one from OQMD.", "No moments survive from a start with parallel spins.", "The band gap is indirect, from Γ to the zone-boundary point k = (0, 1, 0). The least direct gap lies at the zone-boundary point k = (0, 1, 0). Here k is in the reciprocal axes of the conventional cell."]}, "run_times": {"relaxation_and_ground_state": ["The learned potential PET-MAD, first guess at the structure, which DFT may not use (12 atoms): 10 s on 4 vCPUs (AMD EPYC).", "r²SCAN single point, 3 runs (12 atoms): from 20 s (144 k-points) to 28 s (192 k-points) on 4 vCPUs (AMD EPYC), summing to 70 s.", "r²SCAN relaxation (12 atoms, 80 k-points, 5 steps): 14 s on 16 vCPUs (AMD EPYC).", "r²SCAN single point with band energies (12 atoms, 96 k-points, bands at 99 k-points): 11 s on 16 vCPUs (AMD EPYC).", "r²SCAN single point with band energies (12 atoms, 96 k-points, bands at 8 k-points): 12 s on 4 vCPUs (AMD EPYC).", "Together these used 13 vCPU-minutes."]}}